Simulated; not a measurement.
{"formula": "SrRuF6", "space_group": "P-1", "property": "magnetic ordering temperature, exchange couplings and magnons", "method": {"name": "r²SCAN fit to collinear orders' energies, with a classical Monte Carlo", "program": "The DFT code and UppASD 6.0.2", "known_error": "On insulators in our tests, it came within a quarter of the measured ordering temperature for 8 of 17, and was mostly too high."}, "notes": ["These values belong to the calculated collinear order, which may well not be the real one, and another order would have others.", "The couplings are from the energies of collinear orders, with the relaxed crystal held. 17 runs were made, in cells of up to 32 atoms. The k-meshes have 48 to 108 points.", "The model leaves out anisotropy, which can hold a collinear order against a small gain.", "The Curie–Weiss temperature is much rougher than an ordering temperature, and can have the wrong sign where couplings compete.", "A coupling's neighbours are the number of such pairs that an atom of its first site has, on average.", "With the same couplings, quantum spins S would have mean-field and Curie–Weiss temperatures (S + 1)/S times as large as these classical ones.", "The remaining notes are on the crystal's structure and ground state.", "r²SCAN can choose the wrong magnetic order, or give one to a crystal that really has none."], "caution": "Some of these results are doubtful; see the notes after them.", "structure": {"cell": {"a": 4.637, "b": 4.672, "c": 4.894, "alpha": 97.51, "beta": 97.85, "gamma": 98.33}, "sites": [["Sr", "1a", 0, 0, 0], ["Ru", "1h", 0.5, 0.5, 0.5], ["F", "2i", 0.1634, 0.2628, 0.573], ["F", "2i", 0.2541, 0.5612, 0.1649], ["F", "2i", 0.4369, 0.8401, 0.7456]], "relaxed_in": "r²SCAN", "starting_structure": "a calculated one, made by putting other elements into a structure from the Materials Project or the Crystallography Open Database and relaxing it with the learned potential PET-OMat"}, "values": {"neel_temperature_K": null, "mean_field_temperature_K": null, "curie_weiss_temperature_K": 0.44, "model_keeps_the_order": false, "magnon_bandwidth_meV": null, "mean_spins_with_what_they_induce_μB": {"Ru": 2.0}, "chief_couplings": [{"pair": "Ru–Ru", "distance_Å": 4.64, "neighbours": 2, "spins": "opposed", "J_meV": -0.22}, {"pair": "Ru–Ru", "distance_Å": 4.67, "neighbours": 2, "spins": "parallel", "J_meV": 0.17}, {"pair": "Ru–Ru", "distance_Å": 4.89, "neighbours": 2, "spins": "parallel", "J_meV": 0.11}, {"pair": "Ru–Ru", "distance_Å": 6.09, "neighbours": 2, "spins": "opposed", "J_meV": 0.01}, {"pair": "Ru–Ru", "distance_Å": 6.27, "neighbours": 2, "spins": "opposed", "J_meV": 0.07}, {"pair": "Ru–Ru", "distance_Å": 6.31, "neighbours": 2, "spins": "parallel", "J_meV": -0.06}, {"pair": "Ru–Ru", "distance_Å": 6.99, "neighbours": 2, "spins": "opposed", "J_meV": -0.02}]}, "ground_state": {"method": "r²SCAN", "program": "dft", "energy_above_hull_meV_per_atom": 0, "magnetic_order": "antiferromagnetic", "kind_of_order_is_decided_in_this_method": false}, "notes_on_the_results": {"notes": ["Some of its fitted couplings may be false, so none of these values can be relied on.", "They are fitted to E = −Σ J e·e over pairs of unit vectors, so a positive J favours parallel spins. There are 7 couplings, out to 7.0 Å, which take in those of longer bonds. The fit misses the energies by 0.00 meV per spin, where those energies span 1.0 meV per spin.", "All of one atom's couplings add up to: Ru +0.72 meV. In such a sum each counts as positive where it favours this order. In the model, parallel spins lie 0.31 meV per spin above this order, with the structure held.", "Cooled in UppASD, the model ends in a spiral or canted state, 0.03 meV per spin below this order. That gain is 7.5% of the cooled state's energy. In that state the Ru–Ru pairs at 4.89 Å that are parallel in this order have a mean cosine of −0.50, and the Ru–Ru pairs at 6.27 Å that are opposed in this order have a mean cosine of +0.64.", "In a classical Monte Carlo (UppASD) the cooled state orders at 1.6 K, against 3.0 K in mean field. Since that state isn't the collinear order that was calculated, neither of its temperatures is given as a value.", "The fit has strong couplings of opposite signs at about 6.3 Å. They may stand in for a longer bond that it lacks, in which case its ordering temperature and magnons may be far off.", "The remaining notes are on the crystal's structure and ground state.", "The crystal's relaxation began in space group R-3 with 8 atoms in the primitive cell, and didn't keep that symmetry.", "The magnetic order is undecided, since the lowest states are too close to rank with confidence.", "Without a U, the gap in r²SCAN of a compound with moments on an open d shell can be several times too narrow.", "The ground state leaves out spin–orbit coupling, which is strong on Ru, and can change or remove the moments, and with them the order and any gap."]}, "run_times": {"this_property": ["r²SCAN single point, 17 runs (spin-polarised): from 12 s to 32 s (both of those: 32 atoms, 48 k-points) on 16 vCPUs (AMD EPYC), summing to 5.4 min.", "UppASD, classical Heisenberg Monte Carlo temperature scan with the model's ground state (2 spins and 14 couplings per cell, supercells of some thousands of spins): 6.3 min on 16 vCPUs (AMD EPYC).", "Together these used 3.1 vCPU-hours."]}}